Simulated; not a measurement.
{"formula": "Ra3OsO6", "space_group": "I4/m", "property": "electric field gradients and quadrupole couplings", "method": {"name": "r²SCAN", "program": "dft", "known_error": "These runs use the DFT code's usual PAW data, as the ground state did."}, "notes": ["The gradients are for atoms at rest. Vzz is the tensor's principal value of largest size. A coupling is the size of eQVzz/h, for the isotope's tabulated quadrupole moment Q (Stone, IAEA, INDC(NDS)-0833, 2021). A site's number counts its element's sites in the structure's order.", "Spin–orbit coupling is left out, which can move the gradients at and beside Os. In our tests it moved some heavy elements' by next to nothing, and Bi's in Bi₂Se₃ by over half.", "The gradients are those of the magnetic state, whose order, uneven filling of the orbitals or slight distortion can give a site a gradient or an asymmetry that the structure's symmetry forbids. Where it makes a site's atoms differ, the largest is given. An NQR line leaves out the hyperfine field of that order, which would split it.", "The gradient at Os depends on how its open d shell is filled, which spin–orbit coupling, left out here, can change. In our tests on four salts of Fe with nearly degenerate d orbitals, the splittings were mostly 1.6 to 3 times too large.", "The remaining notes are on the crystal's structure and ground state.", "Nearly all the compounds of Ra from which the hull is built are copies of like elements' compounds, so a missing competing phase is likelier than usual.", "Without a U, r²SCAN can turn an insulating oxide or halide with moments into a metal.", "The magnetic orders were compared without spin–orbit coupling, which is strong on Os, and can change which is lowest.", "r²SCAN can give a metal moments that are too large, or that the real one lacks, and can choose the wrong order."], "caution": "Some of these results are doubtful; see the notes after them.", "structure": {"cell": {"a": 6.221, "c": 9.203}, "sites": [["Ra", "2a", 0, 0, 0], ["Ra", "4d", 0, 0.5, 0.25], ["Os", "2b", 0, 0, 0.5], ["O", "4e", 0, 0, 0.2844], ["O", "8h", 0.2277, 0.3596, 0]], "relaxed_in": "r²SCAN", "starting_structure": "a guess, made by putting other elements into another crystal's structure, with its cell estimated from like compounds, by learned potentials and a fit to DFT's volumes"}, "values": {"sites": {"Ra1": {"Vzz_1e21_V_per_m2": -5.84, "asymmetry": 0.0}, "Ra2": {"Vzz_1e21_V_per_m2": -23.4, "asymmetry": 0.0}, "Os": {"Vzz_1e21_V_per_m2": -16.7, "asymmetry": 0.0, "Vzz_axis": "along c (towards a neighbouring O)", "isotope": "189Os", "quadrupole_coupling_size_MHz": 346, "highest_NQR_line_MHz": 173}, "O1": {"Vzz_1e21_V_per_m2": 4.63, "asymmetry": 0.0, "isotope": "17O", "quadrupole_coupling_size_MHz": 2.86, "highest_NQR_line_MHz": 0.859}, "O2": {"Vzz_1e21_V_per_m2": -3.31, "asymmetry": 0.95, "isotope": "17O", "quadrupole_coupling_size_MHz": 2.05, "highest_NQR_line_MHz": 0.546}}}, "ground_state": {"method": "r²SCAN", "program": "dft", "energy_above_hull_meV_per_atom": 19, "magnetic_order": "antiferromagnetic"}, "notes_on_the_results": {"notes": ["By Löwdin's projections in the DFT code, Os's d orbitals hold 5.56 electrons, and dxy + dx²−y² − (dxz + dyz)/2 − dz² is −0.40, with z along the axis of Vzz. These counts move charge from anions to cations, so they compare only between sites with like neighbours, and to about 0.03 electron. A positive imbalance makes Vzz more positive, but uneven p orbitals, which aren't counted, often outweigh it.", "At Ra1, Ra2, O1 and O2, a coarser mesh of k-points may change the gradient by up to a quarter, or by 0.04 × 10²¹ V/m² where it is small.", "We haven't compared a gradient at Ra1, Ra2 and Os with measurement, so the known error doesn't cover it.", "Where the asymmetry is near 1, Vzz's sign and axis say little.", "The remaining notes are on the crystal's structure and ground state.", "The Os ions lie on a symmetry axis and, by a rough count from the net moment, may have their d level partly filled. Uniform strains that split it led to no clearly lower state, but no run started from a Jahn–Teller distortion that alternates from ion to ion. So r²SCAN could have missed a gap that needs such a distortion, or an order of the orbitals or charges."]}, "run_times": {"this_property": ["r²SCAN single point with electric field gradients (20 atoms, 500 k-points, spin-polarised): 4.9 min on 16 vCPUs (Intel Xeon).", "r²SCAN single point with electric field gradients on a coarser k-mesh as a check (20 atoms, 256 k-points, spin-polarised): 20 s on 16 vCPUs (Intel Xeon).", "r²SCAN single point (20 atoms, 256 k-points, spin-polarised): 83 s on 16 vCPUs (Intel Xeon).", "Together these used 1.8 vCPU-hours."]}}